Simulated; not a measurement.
{"formula": "HfCo6Zn5", "space_group": "Cmmm", "property": "altermagnetism and spin splitting", "method": {"name": "r²SCAN", "program": "dft", "known_error": "Its classing of a given order agreed with a second analysis for all 137 antiferromagnets in our tests, so it is as sure as the calculated order and structure."}, "notes": ["The values leave out spin–orbit coupling.", "The remaining notes are on the crystal's structure and ground state.", "r²SCAN puts the magnetic metals Cr, Fe and Co too low in energy beside many of their compounds, so one that has been made can seem unstable, most of all where that element is among its competing phases.", "r²SCAN can give a metal moments that are too large, or that the real one lacks, and can choose the wrong order."], "values": {"is_altermagnet": false, "largest_spin_moment_within_a_sphere_μB": 1.46, "best_other_order_less_best_altermagnet_meV_per_magnetic_atom": -26}, "structure": {"cell": {"a": 4.155, "b": 12.468, "c": 5.814}, "sites": [["Hf", "2a", 0, 0, 0], ["Co", "4l", 0, 0.5, 0.2597], ["Co", "8n", 0, 0.1732, 0.2576], ["Zn", "2d", 0, 0, 0.5], ["Zn", "4i", 0, 0.336, 0], ["Zn", "4j", 0, 0.3393, 0.5]], "relaxed_in": "r²SCAN", "starting_structure": "a guess, made by putting other elements into a known structure and scaling its cell"}, "ground_state": {"method": "r²SCAN", "program": "dft", "energy_above_hull_meV_per_atom": 124, "magnetic_order": "antiferromagnetic"}, "notes_on_the_results": {"notes": ["In the calculated order, spins are opposed in all of the Co1–Co1 pairs at 2.79 Å and in all of the Co2–Co2 pairs at 2.82 Å. An element's sites are numbered as they come in the structure. The real crystal's pattern can be another.", "It isn't an altermagnet, since a translation takes one spin's atoms to the other's, which makes the two spins' bands the same at every k-point. Of the orders that were searched, the best altermagnet lies 26 meV per Co higher. That compares the best order of each sort on the structure and k-points of the search's rougher runs, and so leaves out what each gains by relaxing."]}}